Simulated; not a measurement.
{"formula": "CsBiSn2Br8", "space_group": "P-1", "property": "relaxed structure and formation energy", "method": {"name": "r²SCAN+rVV10", "program": "dft"}, "notes": ["The values with spin–orbit coupling rest on a further run, with no atom moved. All the others leave it out. In our tests on four compounds of Pb, formation energies lay 0.12 eV per atom below measured enthalpies on average without the coupling, and 0.03 below with it.", "The hull is built from a list of measured and predicted phases of these elements, in the same method. Most of those were relaxed by a learned potential and then loosely by DFT, which in a few left the potential's cell as it was.", "Without spin–orbit coupling, which lowers free atoms of Tl, Pb, Bi and Po, the cohesive energy is too high.", "A label such as Br1 counts that element's sites, in the structure's order.", "The formation energy is relative to bcc Cs, rhombohedral Bi, grey Sn and solid Br₂.", "Our list of phases has no other structure of this formula, so none was compared.", "Without spin–orbit coupling, the gap in r²SCAN+rVV10 of a compound of Pb, Bi or Po can be far wider than the real one, as it is in PbTe and Bi₂Te₃.", "With spin–orbit coupling a gap in r²SCAN+rVV10 is usually too narrow, so it needn't be nearer the real one than the gap without."], "caution": "Some of these results are doubtful; see the notes after them.", "structure": {"cell": {"a": 6.722, "b": 6.849, "c": 9.77, "alpha": 80.09, "beta": 81.2, "gamma": 89.91}, "sites": [["Cs", "1a", 0, 0, 0], ["Bi", "1b", 0, 0, 0.5], ["Sn", "2i", 0.4986, 0.5277, 0.2424], ["Br", "2i", 0.2425, 0.3587, 0.4855], ["Br", "2i", 0.2496, 0.8302, 0.6973], ["Br", "2i", 0.2819, 0.8946, 0.2766], ["Br", "2i", 0.2294, 0.452, 0.0818]], "relaxed_in": "r²SCAN+rVV10", "before_relaxation": {"source": "a calculated one from the Alexandria database", "space_group": "P-1", "cell": {"a": 7.019, "b": 7.402, "c": 9.834, "alpha": 83.34, "beta": 84.69, "gamma": 86.36}, "sites": [["Cs", "1a", 0, 0, 0], ["Bi", "1b", 0, 0, 0.5], ["Sn", "2i", 0.4713, 0.4815, 0.25], ["Br", "2i", 0.2288, 0.3227, 0.4713], ["Br", "2i", 0.2518, 0.8434, 0.7042], ["Br", "2i", 0.2528, 0.8401, 0.2918], ["Br", "2i", 0.2652, 0.3912, 0.0518]]}}, "values": {"formation_energy_eV_per_atom": -0.989, "energy_above_hull_meV_per_atom": 73, "cohesive_energy_eV_per_atom": 2.83, "band_gap_eV": 2.2, "gap_is_direct": false, "least_direct_gap_eV": 2.41, "density_g_per_cm3": 4.62, "volume_Å3_per_atom": 36.48, "magnetic_order": "none", "formation_energy_with_spin_orbit_eV_per_atom": -0.953, "band_gap_with_spin_orbit_eV": 1.53, "least_direct_gap_with_spin_orbit_eV": 1.72, "dimensions_of_bonding": 3, "is_polar": false, "nearest_neighbours_Å": {"Sn–Br": 2.68, "Bi–Br": 2.85, "Cs–Br": 3.51}, "neighbours": {"Cs": "8 Br at 3.51 to 4.05 Å", "Bi": "6 Br (4 at 2.85 and 2 at 2.92 Å) [BiBr₆ octahedron, angles 84 to 96°]", "Sn": "5 Br (4 at 2.68 to 3.00 and 1 at 3.39 Å) [1 more Br at 3.58 Å]", "Br1": "1 Sn at 2.78 Å and 1 Bi at 2.92 Å (Sn–Br–Bi 122°)", "Br2 and Br3": "1 Bi at 2.85 Å, 1 Sn at 2.95 to 3.00 Å (Bi–Br–Sn 133 to 140°) and 1 Cs at 3.51 to 3.55 Å", "Br4": "2 Sn at 2.68 and 3.39 Å and 2 Cs at 3.72 and 4.05 Å"}, "lowest_mixture_of_other_formulas": [{"formula": "SnBr2", "space_group": "Pnma", "share_of_atoms": 0.5, "formation_energy_eV_per_atom": -0.832, "structure_is_from": "the Materials Project"}, {"formula": "Cs3Bi2Br9", "space_group": "P6_3/mmc", "share_of_atoms": 0.389, "formation_energy_eV_per_atom": -1.427, "structure_is_by_analogy": true}, {"formula": "BiBr3", "space_group": "R-3", "share_of_atoms": 0.111, "formation_energy_eV_per_atom": -0.814, "structure_is_by_analogy": true}], "energy_above_that_mixture_meV_per_atom": 73}, "notes_on_the_results": {"notes": ["DFT reaches this structure both by itself and after a learned potential has taken the relaxation's first steps. No distortion of lower symmetry was looked for, except any that an order of spins or orbitals brings, so the crystal may be unstable against one.", "The crystal's relaxation moved far from the starting structure.", "Through its 6 Br, Bi shares corners with 6 Sn. Through its 5 Br, Sn shares an edge with 1 Sn, and corners with 3 Bi. That count leaves out Cs.", "The Cs₃Bi₂Br₉ in the mixture lies 4 meV per atom below a measured form, which is in space group P-3m1 (COD 2106376).", "No moments survive from a start with parallel spins.", "The band gap is indirect, from the zone-boundary point k = (0, 0, 0.5) to a point near k = (−0.28, 0.19, 0.13). The least direct gap lies at the zone-boundary point k = (0.5, 0, 0.5). Here k is in the reciprocal axes of the conventional cell."], "on_the_method": {"known_error": "On compounds with a large volume per atom in our tests, it missed measured formation enthalpies by 0.06 eV per atom and volumes by 1.7% on average. Its competing phases and elements may have used any of our builds. Put on one zero, their energies agreed within 0.13 meV per atom in nine of ten, but about one magnetic run in fifty ended in another state."}}, "run_times": {"relaxation_and_ground_state": ["The learned potential PET-MAD, first guess at the structure, which DFT may not use (12 atoms): 8 s on 4 vCPUs (AMD EPYC).", "r²SCAN+rVV10 single point, 2 runs (12 atoms, 24 k-points, spin-polarised): 9 to 11 s each on 16 vCPUs (Intel Xeon).", "r²SCAN+rVV10 single point (12 atoms, 18 k-points): 14 s on 4 vCPUs (Intel Xeon).", "r²SCAN+rVV10 relaxation, 5 runs (12 atoms): from 7 s (18 k-points, 2 steps) to 21 s (96 k-points, 2 steps) on 16 vCPUs (Intel Xeon), summing to 75 s.", "r²SCAN+rVV10 single point with band energies, 5 runs (12 atoms, 30 k-points): from 5 s (bands at 15 k-points) to 28 s (bands at 108 k-points) on 16 vCPUs (Intel Xeon), summing to 59 s.", "r²SCAN+rVV10+SOC single point with band energies, 2 runs (12 atoms, 18 k-points): 20 s (with a search for the band edges over many further k-points) and 22 s (bands at 13 k-points) on 16 vCPUs (Intel Xeon).", "Together these used 54 vCPU-minutes."]}}